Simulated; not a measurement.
{"formula": "CsRb3K2I6", "space_group": "C2/m", "property": "effective masses", "method": {"name": "r²SCAN+rVV10 without spin–orbit coupling or phonons, as the bare bands' conductivity masses, averaged over each edge's carriers at 300 K", "program": "The DFT code and BoltzTraP2 26.3.1", "known_error": "In our tests against HSE06 with spin–orbit coupling, r²SCAN's mean masses were 8% off for the electrons of 12 semiconductors and 13% off for the holes of nine, which were mostly too light."}, "notes": ["A carrier's mass is the harmonic mean over directions.", "The distance to the next band is the least at one k-point, among the states within 0.1 eV of the edge.", "Spin–orbit coupling on its heavy atoms can change the masses markedly.", "The remaining notes are on the crystal's structure and ground state.", "The gap of a halide in r²SCAN+rVV10 is typically 25 to 35% too narrow, by our tests.", "With spin–orbit coupling a gap in r²SCAN+rVV10 is usually too narrow, so it needn't be nearer the real one than the gap without."], "structure": {"cell": {"a": 22.394, "b": 5.139, "c": 10.314, "beta": 103.13}, "sites": [["Cs", "2a", 0, 0, 0], ["Rb", "2c", 0, 0, 0.5], ["Rb", "4i", 0.3362, 0, 0.1686], ["K", "4i", 0.3307, 0, 0.6627], ["I", "4i", 0.1686, 0, 0.5773], ["I", "4i", 0.1715, 0, 0.0949], ["I", "4i", 0.4947, 0, 0.7364]], "relaxed_in": "r²SCAN+rVV10", "starting_structure": "a calculated one from the Alexandria database"}, "values": {"electron_mass_mₑ": 0.35, "electron_density_of_states_mass_mₑ": 0.34, "effective_density_of_conduction_states_at_300_K_per_cm3": 5e+18, "conduction_bottom_at": "Γ", "distance_to_the_next_conduction_band_eV": 0.57, "hole_mass_mₑ": 2.7, "hole_masses_by_direction_mₑ": {"at 6° from a": 2.5, "along b": 2.8, "at 6° from the normal to the ab plane": 2.9}, "hole_density_of_states_mass_mₑ": 4.5, "effective_density_of_valence_states_at_300_K_per_cm3": 2.4e+20, "valence_top_at": "Γ", "distance_to_the_next_valence_band_eV": 0.0}, "ground_state": {"method": "r²SCAN+rVV10", "program": "dft", "energy_above_hull_meV_per_atom": 15, "magnetic_order": "none"}, "run_times": {"this_property": ["r²SCAN+rVV10 single point with band energies, 6 runs (12 atoms, 25 k-points): from 11 s (bands at 84 k-points) to 62 s (bands at 256 k-points) on 16 vCPUs, summing to 3.1 min.", "BoltzTraP2, band interpolation and Boltzmann transport (12 atoms, 14 bands, 510 irreducible k-points): 21 s on 4 vCPUs (AMD EPYC).", "Together these used 50 vCPU-minutes."]}}